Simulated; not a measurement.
{"formula": "NaCu2UCl8", "space_group": "P-1", "property": "refractive index and optical absorption", "method": {"name": "r²SCAN+U by independent particles, moved to HSE06's gap, without excitons, local fields, phonons or spin–orbit coupling", "program": "dft", "known_error": "We have no test on magnets, and in our tests on 54 other crystals with direct gaps over 1.2 eV, it missed the refractive index measured below the gap by 3% on average."}, "notes": ["Spin–orbit coupling, which is left out, splits a partly filled f shell, and may change the gap and this spectrum markedly.", "The onsets share the error of HSE06's gap. We have no test on such magnets, and in our tests on four magnetic dioxides of actinides HSE06 missed the measured gap by 0.3 eV on average.", "The remaining notes are on the crystal's structure and ground state.", "r²SCAN binds monovalent Cu in halides too weakly against divalent Cu and the metal, by 0.3 to 0.5 eV for each Cu atom in our tests against measurement. So it makes the real CuCl, CuBr and CuI unstable, and halides with less Cu too stable.", "The ground state's moments on uranium are the spins alone, without the orbital moments that spin–orbit coupling brings. The real moments on uranium, and their order, may be quite different, or they may vanish.", "r²SCAN+U can choose the wrong magnetic order, or give one to a crystal that really has none."], "caution": "Some of these results are doubtful; see the notes after them.", "values": {"refractive_index_at_long_wavelengths": 2.0, "electronic_permittivity": 4.0, "refractive_index_at_589_nm": 1.84, "refractive_index_at_589_nm_by_polarisation": {"at 49° from c": 1.64, "at 24° from b": 1.86, "at 32° from a": 2.01}, "birefringence_at_long_wavelengths": 0.449, "birefringence_at_589_nm": 0.368, "abbe_number": null, "onset_of_direct_absorption_at_1_per_μm_eV": 1.02, "onset_above_band_gap_eV": 0.0, "onset_of_direct_absorption_at_10_per_μm_eV": 1.06, "direct_absorption_at_589_nm_per_μm": 0.22, "efficiency_of_an_ideal_solar_cell_0.5_μm_thick_by_direct_absorption_percent": 20.8}, "structure": {"cell": {"a": 6.294, "b": 6.643, "c": 8.301, "alpha": 72, "beta": 89.82, "gamma": 76.09}, "sites": [["Na", "1a", 0, 0, 0], ["Cu", "2i", 0.4442, 0.3629, 0.1649], ["U", "1b", 0, 0, 0.5], ["Cl", "2i", 0.1003, 0.2252, 0.6782], ["Cl", "2i", 0.1132, 0.2482, 0.2007], ["Cl", "2i", 0.4029, 0.7418, 0.5622], ["Cl", "2i", 0.4295, 0.7248, 0.0638]], "relaxed_in": "r²SCAN+U (U = 1 eV on uranium)", "starting_structure": "a calculated one from the Alexandria database"}, "ground_state": {"method": "r²SCAN+U", "program": "dft", "energy_above_hull_meV_per_atom": 25, "magnetic_order": "antiferromagnetic"}, "notes_on_the_results": {"notes": ["Every transition is moved up by 0.58 eV, which makes the least direct gap 1.02 eV, as in HSE06. That is also its band gap.", "The transition across r²SCAN+U's least direct gap is weak: its Kane energy 2|p|²/m is 0.03 eV, as a mean over polarisations. No transition at that point up to 3.0 eV higher has a mean Kane energy of 1 eV. But absorption is strong just above that gap, so the transition across the least direct gap doesn't describe the edge.", "Some polarisation reaches 1 per μm at 1.02 eV, and each has done so by 1.61 eV. But they don't all reach it at once until 3.10 eV.", "Up to 8 eV, the mean ε₂, smoothed by 0.1 eV, has 5 peaks, of which the lowest in energy and the most prominent are 3.8 at 1.1 eV, 1.9 at 5.2 eV, 1.7 at 5.9 eV and 2.6 at 7.7 eV.", "Light of 589 nm lies above the direct gap, so the index there is the real part of a complex one, which we haven't tested and which can change fast with the wavelength. The mean index rises by 0.1917 from 656 to 486 nm, for an Abbe number of 4.4, which doesn't count, since the crystal absorbs at or near those wavelengths.", "Sunlight (AM1.5G) offers 47.0 mA/cm² above the band gap of 1.02 eV, of which a film 500 nm thick on a mirror, with no reflection at its front, absorbs 31.3. With only the radiative loss of a perfect absorber with that gap, a film's efficiency would be 20.8%. That is as uncertain as the absorption near the edge.", "The shift exceeds the gap that it corrects, so the strength of the absorption near the edge is uncertain. Where that absorption is strong, the index is uncertain too, even at long wavelengths. In a magnet one shift for all transitions is crude, and those within an ion's own shell, which colour many such crystals, are missing. With uranium, spin–orbit coupling could lower the edge by anything from almost nothing to about 1.2 eV, and no value from this spectrum is corrected for that. If p, d or f levels of uranium form a band edge, spin–orbit coupling mixes them, which can brighten a weak or forbidden transition, though not one that parity forbids, and can shrink the spread between polarisations. r²SCAN+U misplaces the f levels of uranium, so the transitions from or to them are unreliable.", "The remaining notes are on the crystal's structure and ground state.", "Against the structure on which the magnetic orders were first compared, the lowest one's relaxation shifts atoms by up to 0.06 Å.", "The crystal has moments on Cu, which has no U, and in our tests on such compounds the gap in r²SCAN+U was typically a third of HSE06's."]}, "run_times": {"this_property": ["HSE06 single point with band energies, 2 runs (24 atoms, 12 k-points, bands at 4 k-points, spin-polarised): 34 to 59 min each on 32 vCPUs (Intel Xeon).", "PBEsol+U single point, 2 runs (24 atoms, 6 k-points, spin-polarised): 50 s to 11 min each on 4 vCPUs (Intel Xeon).", "PBEsol+U search for the lowest filling of the orbitals (24 atoms, 6 k-points, spin-polarised, light settings): 11 min on 4 vCPUs (Intel Xeon).", "r²SCAN+U single point with independent-particle optics, with its SCF unconverged, 2 runs (24 atoms, 72 k-points, spin-polarised): 15 min (1 k-point for the optics, 55 empty bands) and 16 min (139 empty bands) on 16 vCPUs (Intel Xeon).", "r²SCAN+U single point with independent-particle optics, 2 runs (24 atoms, 72 k-points, spin-polarised): 12 min (1 k-point for the optics, 55 empty bands) and 1.7 h (139 empty bands, k·p interpolation between the k-points) on 16 vCPUs (Intel Xeon).", "Together these used 89 vCPU-hours."]}}